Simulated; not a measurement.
{"formula": "NH4HPO3F", "space_group": "P-1", "property": "relaxed structure and formation energy", "method": {"name": "r²SCAN+rVV10", "program": "dft", "known_error": "On molecular and organic crystals with hydrogen in our tests, none with a Hubbard U, it put 14 formation energies 0.1 eV per atom below their measured enthalpies, and made volumes 5% too small, on average. Its competing phases and elements may have used any of our builds. Put on one zero, their energies agreed within 0.13 meV per atom in nine of ten, but about one magnetic run in fifty ended in another state."}, "notes": ["The hull is built from a list of measured and predicted phases of these elements, in the same method. Most of those were relaxed by a learned potential and then loosely by DFT, which in a few left the potential's cell as it was.", "The formation energy leaves out zero-point energy, which matters with so much hydrogen, and in our tests those of compounds rich in N–H bonds lay 0.06 to 0.19 eV per atom below their measured enthalpies.", "The cohesive energy is relative to free atoms, and not to free molecules.", "A label such as N1 counts that element's sites, in the structure's order.", "In a crystal of molecules, the gap in r²SCAN+rVV10 was typically 35 to 45% narrower than by G₀W₀ in our tests."], "structure": {"cell": {"a": 7.297, "b": 7.416, "c": 7.654, "alpha": 84.87, "beta": 84.75, "gamma": 67}, "sites": [["N", "2i", 0.1999, 0.2921, 0.3908], ["N", "2i", 0.2215, 0.7938, 0.0997], ["H", "2i", 0.0664, 0.3005, 0.4559], ["H", "2i", 0.1248, 0.7678, 0.0255], ["H", "2i", 0.1905, 0.2737, 0.2603], ["H", "2i", 0.1933, 0.9425, 0.0904], ["H", "2i", 0.2003, 0.7493, 0.2294], ["H", "2i", 0.2227, 0.4182, 0.406], ["H", "2i", 0.3142, 0.1725, 0.4404], ["H", "2i", 0.3672, 0.7168, 0.0568], ["H", "2i", 0.3775, 0.5454, 0.7883], ["H", "2i", 0.4861, 0.0998, 0.713], ["P", "2i", 0.253, 0.2623, 0.905], ["P", "2i", 0.2837, 0.7688, 0.5616], ["O", "2i", 0.1352, 0.2049, 0.0537], ["O", "2i", 0.1839, 0.6673, 0.4669], ["O", "2i", 0.3463, 0.4034, 0.9366], ["O", "2i", 0.3932, 0.8762, 0.4527], ["O", "2i", 0.4023, 0.074, 0.8174], ["O", "2i", 0.4211, 0.638, 0.7062], ["F", "2i", 0.1015, 0.3678, 0.7571], ["F", "2i", 0.1101, 0.9269, 0.671]], "relaxed_in": "r²SCAN+rVV10", "before_relaxation": {"source": "a measured one from the Crystallography Open Database", "space_group": "P-1", "cell": {"a": 7.444, "b": 7.507, "c": 7.778, "alpha": 84.41, "beta": 84.51, "gamma": 68.33}, "sites": [["N", "2i", 0.199, 0.2899, 0.3873], ["N", "2i", 0.2209, 0.7918, 0.0971], ["H", "2i", 0.089, 0.296, 0.447], ["H", "2i", 0.143, 0.776, 0.028], ["H", "2i", 0.193, 0.274, 0.282], ["H", "2i", 0.203, 0.922, 0.089], ["H", "2i", 0.207, 0.762, 0.202], ["H", "2i", 0.228, 0.392, 0.401], ["H", "2i", 0.286, 0.175, 0.428], ["H", "2i", 0.345, 0.715, 0.066], ["H", "2i", 0.383, 0.561, 0.761], ["H", "2i", 0.468, 0.11, 0.739], ["P", "2i", 0.2561, 0.2616, 0.9013], ["P", "2i", 0.2828, 0.7668, 0.5577], ["O", "2i", 0.144, 0.2003, 0.0502], ["O", "2i", 0.1828, 0.6663, 0.4659], ["O", "2i", 0.3509, 0.4012, 0.9286], ["O", "2i", 0.3862, 0.8794, 0.4496], ["O", "2i", 0.3975, 0.0798, 0.8129], ["O", "2i", 0.4203, 0.6375, 0.6959], ["F", "2i", 0.1075, 0.3647, 0.7595], ["F", "2i", 0.118, 0.9142, 0.6698]]}}, "values": {"formation_energy_eV_per_atom": -1.443, "energy_above_hull_meV_per_atom": 0, "cohesive_energy_eV_per_atom": 4.12, "band_gap_eV": 6.22, "gap_is_direct": false, "least_direct_gap_eV": 6.31, "density_g_per_cm3": 2.05, "volume_Å3_per_atom": 8.61, "magnetic_order": "none", "dimensions_of_bonding": 0, "is_polar": false, "nearest_neighbours_Å": {"H–O": 1.01, "N–H": 1.02, "P–O": 1.49, "P–F": 1.58}, "neighbours": {"N1 and N2": "4 H at 1.02 to 1.04 Å", "H1, H2, H3, H4, H5, H6 and H8": "1 N at 1.03 to 1.04 Å, facing 1 O at 1.80 to 1.97 Å (N–H···O 157 to 175°)", "H7": "1 N at 1.02 Å, facing 1 O at 2.04 Å (N–H···O 136°)", "H9 and H10": "1 O at 1.01 Å, facing 1 O at 1.51 to 1.54 Å (O–H···O 168 to 174°)", "P1 and P2": "3 O at 1.49 to 1.56 Å and 1 F at 1.58 Å", "O1, O2, O3 and O4": "1 P at 1.49 to 1.50 Å", "O5 and O6": "1 H at 1.01 Å and 1 P at 1.56 Å", "F1 and F2": "1 P at 1.58 Å"}, "lowest_mixture_of_other_formulas": [{"formula": "NH4H2PO4", "space_group": "Fdd2", "share_of_atoms": 0.545, "formation_energy_eV_per_atom": -1.296, "structure_is_from": "the Materials Project"}, {"formula": "NH4PO2F2", "space_group": "Pnma", "share_of_atoms": 0.455, "formation_energy_eV_per_atom": -1.595, "structure_is_from": "the Materials Project"}], "energy_above_that_mixture_meV_per_atom": -11}, "measured": ["Measured at an unlisted temperature: a = 7.444 Å, b = 7.507 Å, c = 7.778 Å, α = 84.41°, β = 84.51° and γ = 68.33° (Prescott et al., Zeitschrift für anorganische und allgemeine Chemie 628, 152, 2002; COD 1536739). The relaxed volume is 5.5% smaller. In the measured cell, the relaxed fractional coordinates put every atom but H within 0.10 Å of its measured place, and every H within 0.24 Å. A measured place of H is often rough, above all where it was found with X-rays, which hardly see H and put it too near the atom that it is bonded to.", "Measured: volume 9.12 Å³/atom (diffraction)."], "notes_on_the_results": {"notes": ["DFT reaches this structure both by itself and after a learned potential has taken the relaxation's first steps. No distortion of lower symmetry was looked for, except any that an order of spins or orbitals brings, so the crystal may be unstable against one.", "Its volume ends 6% smaller than in the measured structure from which it began. The calculation leaves out thermal and zero-point expansion.", "The strongest bonds, judged by their lengths, form separate HPO₃F and NH₄ groups, and the shortest contact between those is H–O at 1.51 Å. That joins two of one kind of part, and not parts of different kinds. Between atoms other than H it is O–O at 2.52 Å.", "The formation energy is relative to N₂ molecules, H₂ molecules, black P (measured enthalpies usually start from red P or else from white P, which lies higher), O₂ molecules and F₂ molecules.", "Another structure of this formula, one from the Materials Project in space group P2_1/c, lies 3 meV per atom above the crystal, which counts as a tie, and its volume is about 4% larger.", "The relaxed crystal is itself among the listed phases, one from the Materials Project, and the Materials Project or the COD lists a sample in its space group.", "No moments survive from a start with parallel spins.", "The band gap is indirect, from the zone-boundary point k = (0, 0.5, 0) to Γ. The least direct gap lies at Γ. Here k is in the reciprocal axes of the conventional cell."]}, "run_times": {"relaxation_and_ground_state": ["The learned potential PET-MAD, first guess at the structure, which DFT may not use (44 atoms): 35 s on 4 vCPUs (AMD EPYC).", "r²SCAN+rVV10 single point, 2 runs (44 atoms, 3×3×3 k-mesh, spin-polarised): 9 to 11 s each on 16 vCPUs (AMD EPYC).", "r²SCAN+rVV10 relaxation, 3 runs (44 atoms): from 18 s (3×3×3 k-mesh, 9 steps) to 21 s (3×3×3 k-mesh, 11 steps) on 16 vCPUs (AMD EPYC), summing to 57 s.", "r²SCAN+rVV10 single point with band energies, 2 runs (44 atoms, 24 k-points): 11 s (bands at 29 k-points) and 22 s (bands at 125 k-points) on 16 vCPUs (AMD EPYC).", "Together these used 32 vCPU-minutes."]}}